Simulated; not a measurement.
{"film": "amorphous In–Ga–Zn oxide (In:Ga:Zn = 3:1:2)", "defect": "one added F", "series": "Added F atoms in amorphous In–Ga–Zn oxide (In:Ga:Zn = 3:1:2), from site to site", "method": "Plane-wave PAW DFT in our DFT code, at the one k-point (¼, ¼, ¼) and at the film's own fixed lattice. r²SCAN found the structures, with the middle of a smooth cutoff at 330 eV in the searches and then at 540 eV. HSE06, DD-PBE0 and HISS are single points at those structures, at 510 eV. DD-PBE0 has 1/ε∞ = 0.26 of exact exchange, by the film's calculated ε∞, and HISS is a double range-separated hybrid. An even number of electrons was relaxed without spin, and then tested for a lower magnetic state in r²SCAN, but not in the hybrids. \"HSE06, relaxed\" is no single point, but has each structure converged again in HSE06. At each charge DFT relaxed starting structures about the site. Where a first round of those gave a form of the wanted sort, with an even number of electrons, a learned potential proposed more. The lowest form of that sort was taken, which needn't be the lowest in the cell. Where hops were searched, it then settled, step by step, into any lower minimum that it reaches with its charge kept, either over less than 0.2 eV or, if that minimum is no hop away, by a way no higher than its lowest hop. The film wasn't annealed about it. Only the ion F⁻ was searched, between the film's atoms or in the place of an O that it pushes out. The first starts lay within about 3.5 Å of the chosen O, and were followed wherever they relaxed to. A formation energy has the Fermi level at the same method's conduction edge, counts F from ½F₂ at rest, and has Kumagai and Oba's correction for a charge's images. The edges are from a 2×2×2 mesh through Γ. Electrons that spread over more than a quarter of the atoms are the band's, and give no value. Atoms' charges and spins, lengths and harmonic wavenumbers are r²SCAN's, the last with all but the defect's own atoms held. A free energy adds the ideal gases, those atoms' modes and an O₂'s spin states, less the chosen O's three modes for each O of the film that those atoms include or replace, and no other change in the film's vibrations or edges. To see whether the glass itself had relaxed, each of r²SCAN's forms was undone and relaxed, which can miss a gain. A form one hop away wasn't, and may include one. It's the end of a hop that was recorded, and others may end lower. In, Ga and Zn count as bonded to O, F or N within 2.65, 2.35 and 2.5 Å, and to Cl within 0.35 more. Two anions are bonded within 2.1 Å, or 2.3 with Cl. A metal's count of O leaves out an added O₂. Its bond to O is broken or made if it passes that length by 0.15 Å on both sides. Coordinates are in Å from the middle of the defect's anions, or from the O that has most of a lone hole, as are a form's distances to the chosen site and to other forms. The film's change leaves out any atom that is added or taken out, with its bonds.", "film's_making": "The film is modelled by 7 cubic, periodic and stoichiometric cells of 168 atoms, with no surface and no hydrogen of their own. A learned potential cooled each from a melt, at 10 K/ps from 1,900 to 700 K, at no pressure. 1 more of this film's cells was dropped for beginning to crystallise. r²SCAN relaxed the cells to zero pressure, though a cube keeps a shear stress of about 1 GPa, and aged them: it put a vacancy (neutral, and +2) or a proton at each O, or a hydride beside each metal atom, relaxed, undid that and relaxed again, and kept any form that was over 0.04 eV lower with no O–O or metal–metal bond. A wider search can still find lower ones. A sputtered or ALD film isn't made so, and its structure may differ.", "known_errors": "At 30 sites of ten such defects in three compositions, r²SCAN's search was repeated with up to twice the starts and other random shakes. Of their 55 forms, 51 kept their energy within 0.05 eV. The other four differed by 0.3 to 0.5 eV (20 to 35% of r²SCAN's mean gap), two each way, so a search can miss a lower form. In cells four times as large, relaxed again in r²SCAN at the lower cutoff and with no new search, 55 formation energies moved by 0.13 eV, and 39 levels by 0.12 (root mean squares; both about 9% of that gap). Those of charged added O, of two holes and of two trapped electrons moved by up to 0.5. At the same structures, 16 r²SCAN levels differed in VASP by 0.04 eV, and 47 formation energies by 0.08 (root mean squares; 3 and 6% of that gap).", "lab_check": "No energy or level of this defect in an amorphous film was compared with a measurement, so those and their trends with composition are unchecked. In crystals, the enthalpies of making ZnF₂ and GaF₃ from their metals' oxides and F₂, with O₂ given off, were compared with measured ones, at 298 K and with r²SCAN's harmonic modes. HSE06's were 2.5% off (0.05 eV for each F; a root mean square), within our bar of 0.2 eV, r²SCAN's and DD-PBE0's 3%, and HISS's 6%. HSE06's gap of amorphous InGaZnO₄ is 21% under measured ones, and DD-PBE0's and HISS's are 8 to 9% over.", "cell": {"atoms": "In36 Ga12 Zn24 O96", "side_Å": 12.97, "film's_density_g/cm³": 6.19}, "site": "cell 1, site 120, an O that was chosen at random, apart from its cell's others", "cell's_gap_eV": {"r²SCAN": 0.98, "HSE06": 2.08, "DD-PBE0": 2.86, "HISS": 2.97, "HSE06, relaxed": 2.13}, "calculated_static_permittivity_in_the_correction": 13.9, "charges": [{"charge": "−1", "starting_structures": "54", "it_is": "a fluoride ion", "its_anions": [{"atom": "F", "its_metals_(and_how_many_O_each_has)": "Zn at 1.94 Å (3 O), In at 2.18 Å (5 O)", "Bader_charge_e": -0.79}], "from_the_chosen_site_Å": 3.95, "film's_change": {"furthest_move": "O by 0.82 Å", "move_over_0.5_Å": "2 O", "bonds_broken": "1 In–O and 1 Zn–O", "bonds_made": "1 In–O and 1 Zn–O"}, "atoms_within_3.5_Å_xyz": "F 0.00 0.00 0.00; Zn -1.92 0.19 -0.10; In 0.45 1.37 1.63; Zn 1.10 2.05 -1.17; O -1.95 -1.91 0.04; O 1.40 -0.56 2.32; O 2.16 1.69 0.44; O -1.32 0.55 2.45; O -0.66 2.70 -0.58; O 2.45 -1.37 -0.56; O 1.14 0.70 -2.56; O -2.17 0.77 -1.94; Ga 1.70 -1.04 -2.27; Zn -0.67 -2.86 -0.96; In 1.68 -2.44 1.16; O 0.03 -1.90 -2.55; Zn -1.38 -0.62 -3.04", "its_own_atoms'_wavenumbers_cm⁻¹": [400, 308, 199], "formation_energy_eV": {"r²SCAN": -2.87, "HSE06": -2.86, "DD-PBE0": -3.23, "HISS": -3.59, "HSE06, relaxed": -2.89}, "of_which_the_images'_correction_in_r²SCAN_eV": 0.08, "to_add_for_a_free_energy_eV": {"against": "1 bar of F₂", "100 °C": 0.33}}], "note_on_the_runs": "A run of rough relaxations has up to four, with the time of all and the steps of the longest.", "run_times": ["rough r²SCAN relaxations of a search, in our DFT code, 16 runs (168 to 169 atoms): 106 to 1,206 s each on 4 vCPUs (AMD EPYC, Intel Xeon).", "relaxations with a learned potential, and not DFT (169 atoms): 6 s on one shared H100.", "r²SCAN relaxation and single point, in our DFT code (169 atoms): 643 s on 8 vCPUs (Intel Xeon).", "single points in HSE06, DD-PBE0, HISS, with the search for lower states, in our DFT code (169 atoms): 48 s on one H100.", "HSE06 relaxation and single point, in our DFT code (169 atoms): 26 s on one H100.", "r²SCAN force constants by finite differences, in our DFT code, 2 runs (168 to 169 atoms): 242 to 266 s each on 8 vCPUs (AMD EPYC).", "the molecule F₂ in each method, with its modes, in our DFT code (2 atoms): 148 s on 8 vCPUs (AMD EPYC).", "rough r²SCAN relaxations of a search, in our DFT code (168 atoms): 13 s on one H200.", "r²SCAN relaxation and single point, in our DFT code (168 atoms): 13 s on one H200.", "single points in HSE06, DD-PBE0, HISS, with the search for lower states, in our DFT code (168 atoms): 37 s on one H200.", "HSE06 relaxation and single point, in our DFT code (168 atoms): 23 s on one H200.", "single points in r²SCAN, HSE06, DD-PBE0, HISS, with the search for lower states, in our DFT code (168 atoms): 118 s on one H200.", "single points in HSE06, with the search for lower states, in our DFT code (168 atoms): 37 s on one H200."]}